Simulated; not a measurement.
{"formula": "Ba2CaPt2", "space_group": "P4/mbm", "property": "electric field gradients and quadrupole couplings", "method": {"name": "r²SCAN", "program": "dft", "known_error": "These runs use's own PAW data, which differ from the ground state's."}, "notes": ["The gradients are for atoms at rest. Vzz is the tensor's principal value of largest size. A coupling is the size of eQVzz/h, for the isotope's tabulated quadrupole moment Q (Stone, IAEA, INDC(NDS)-0833, 2021).", "Spin–orbit coupling is left out, which can move the gradients at and beside Pt. In our tests it moved some heavy elements' by next to nothing, and Bi's in Bi₂Se₃ by over half.", "We haven't compared a gradient at Pt with measurement, so the known error doesn't cover it."], "caution": "Some of these results are doubtful; see the notes after them.", "values": {"sites": {"Ba": {"Vzz_1e21_V_per_m2": -6.44, "asymmetry": 0.23, "isotope": "137Ba", "quadrupole_coupling_size_MHz": 36.8, "highest_NQR_line_MHz": 18.5}, "Ca": {"Vzz_1e21_V_per_m2": 2.18, "asymmetry": 0.0, "isotope": "43Ca", "quadrupole_coupling_size_MHz": 2.15, "highest_NQR_line_MHz": 0.462}, "Pt": {"Vzz_1e21_V_per_m2": -7.44, "asymmetry": 0.73, "Vzz_axis": "at right angles to c"}}}, "structure": {"cell": {"a": 8.336, "c": 4.399}, "sites": [["Ba", "4g", 0.1513, 0.6513, 0], ["Ca", "2b", 0, 0, 0.5], ["Pt", "4h", 0.3432, 0.8432, 0.5]], "relaxed_in": "r²SCAN", "starting_structure": "a calculated one from the Alexandria database"}, "ground_state": {"method": "r²SCAN", "program": "dft", "energy_above_hull_meV_per_atom": 81, "magnetic_order": "none"}, "notes_on_the_results": {"notes": ["By Löwdin's projections in the DFT code, Pt's d orbitals hold 9.25 electrons, and dxy + dx²−y² − (dxz + dyz)/2 − dz² is 0.00, with z along the axis of Vzz. These counts move charge from anions to cations, so they compare only between sites with like neighbours, and to about 0.03 electron. A positive imbalance makes Vzz more positive, but uneven p orbitals, which aren't counted, often outweigh it.", "The gradient at Pt is what is left of large parts that cancel.", "At Ba and Ca, a coarser mesh of k-points may change the gradient by up to a quarter, or by 0.04 × 10²¹ V/m² where it is small."]}, "run_times": {"this_property": ["r²SCAN single point with electric field gradients (10 atoms, 1,274 k-points): 2.7 min on 4 vCPUs (Intel Xeon).", "r²SCAN single point with electric field gradients on a coarser k-mesh as a check (10 atoms, 648 k-points): 49 s on 4 vCPUs (Intel Xeon).", "r²SCAN single point (10 atoms, 300 k-points): 32 s on 4 vCPUs (Intel Xeon).", "Together these used 16 vCPU-minutes."]}}